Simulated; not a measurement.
{"formula": "Y5W2O12", "space_group": "C2/m", "property": "phonon spectrum", "method": {"name": "harmonic phonons by finite displacements in r²SCAN+U", "program": "Our DFT code for the forces and phonopy 4.13 for the interpolation, with our own scripts for the force constants and sums", "known_error": "In our tests of r²SCAN, 11 of 136 crystals with a measured structure had an imaginary mode, and in 7 crystals whose lowest mode was at 20i to 73i cm⁻¹, VASP's lay within 9 cm⁻¹ of it."}, "notes": ["Those differ slightly, which adds to the error of any difference between the runs, and can by itself fail a check.", "The force constants are from frozen waves at 6 distinct wavevectors, on a superlattice that is at least 11 Å across.", "The LO–TO splitting is from Born charges and ε∞ found by perturbation theory in our DFT code with PBEsol+U, on the crystal as relaxed in PBEsol+U, with a U of 6.2 eV on W, so the longitudinal modes and the highest frequency are less sure than the rest.", "The zone's boundary is listed only where a wave doubles the cell.", "The dispersion's lines are in the reciprocal axes of the conventional cell, and run from Γ up to the wave that doubles the primitive cell. A point with * is interpolated, which is least sure for the lowest branches, and can make a real mode imaginary. At ζ = 0 the longitudinal modes have their shift for that direction.", "A negative frequency is an imaginary one.", "Wavevectors q are in the reciprocal axes of the conventional cell.", "The values leave out spin–orbit coupling.", "The remaining notes are on the crystal's structure and ground state.", "r²SCAN+U can choose the wrong magnetic order, or give one to a crystal that really has none.", "A U works against bonds between atoms of Mo or W, and favours moments in their place: in our tests with r²SCAN, it removed the pairs of MoO₂'s measured structure, and took the real La₂Mo₂O₇ from 9 to 67 meV per atom above the hull. This crystal has such bonds, so its energy above the hull is probably too high."], "caution": "Some of these results are doubtful; see the notes after them.", "values": {"has_imaginary_modes": null, "most_imaginary_frequency_cm-1": null, "most_imaginary_at": null, "highest_frequency_cm-1": null, "optical_frequencies_at_gamma_cm-1": null, "frequencies_at_zone_boundary_cm-1": null, "dispersion_cm-1": null, "density_of_states": null, "mean_frequency_cm-1": null, "zero_point_energy_meV_per_atom": null, "vibrational_entropy_J_per_K_mol_atoms": null, "isochoric_heat_capacity_J_per_K_mol_atoms": null}, "structure": {"cell": {"a": 12.304, "b": 5.716, "c": 7.526, "beta": 108.02}, "sites": [["Y", "2a", 0, 0, 0], ["Y", "4i", 0.3047, 0, 0.139], ["Y", "4i", 0.3136, 0, 0.6773], ["W", "4h", 0, 0.2175, 0.5], ["O", "4i", 0.0009, 0, 0.294], ["O", "4i", 0.4996, 0, 0.3196], ["O", "8j", 0.1549, 0.2523, 0.0749], ["O", "8j", 0.1637, 0.2563, 0.5832]], "relaxed_in": "r²SCAN+U (U = 3 eV on W)", "starting_structure": "a calculated one from the Alexandria database"}, "ground_state": {"method": "r²SCAN+U", "program": "our DFT code", "energy_above_hull_meV_per_atom": 26, "magnetic_order": "ferromagnetic", "kind_of_order_is_decided_in_this_method": false}, "notes_on_the_results": {"notes": ["There are imaginary modes at 6 of the 6 wavevectors that were calculated. The lowest calculated mode is 846i cm⁻¹ at Γ. It has 100% of its kinetic energy on O, and moves the atoms mostly along a. O moves furthest. So the crystal, as calculated, would distort at 0 K. But the noise in the force constants is put at 0.19 eV/Å², far above the usual. With a Hubbard U that can mean that the slightest shifts rearrange the electrons, so that the forces aren't proportional to them. The size of that frequency then means little.", "The optical frequencies at Γ are without the shift of the longitudinal modes, which takes none above the highest.", "The sums over the modes don't count as values, since they need every mode to be real. With every imaginary mode, which is 1.8% of all, taken as a real one of the same size, the sums over the zone give a mean frequency of 345 cm⁻¹, a zero-point energy of 64.2 meV per atom, and at 298 K an entropy of 19.3 and a heat capacity of 19.4 J/(K·mol of atoms).", "With a Hubbard U, so large an imaginary mode, beside unusually noisy force constants, probably means that the electrons' calculated state is itself unstable, or nearly so, to an order of charges or orbitals that its cell or symmetry leaves out. It then doesn't show that the real crystal distorts. So none of its frequencies counts as a value.", "The forces are those of its calculated ferromagnetic order at 0 K.", "The remaining notes are on the crystal's structure and ground state.", "The lowest calculated mixture of competing phases rests on the fitted energy of W, with which that metal's compounds are usually off by 0.1 eV for each of its atoms, and seldom by over 0.3. Alloys and other metal-rich compounds of W are left out in r²SCAN+U, and one of them might lower the mixture.", "The magnetic order is undecided, since the lowest states are too close to rank with confidence.", "Where a spin is spread over several atoms, as here, the gap in r²SCAN+U was mostly from a tenth to nearly all of HSE06's in our tests."]}, "run_times": {"this_property": ["Our DFT code, r²SCAN+U single point, 150 runs (spin-polarised): from 23 s (19 atoms, 120 k-points) to 3.6 min (38 atoms, 60 k-points) on 16 vCPUs, summing to 4.0 h.", "Our DFT code, PBEsol+U single point (19 atoms, 36 k-points, spin-polarised): 18 s on 4 vCPUs (AMD EPYC).", "Our DFT code, PBEsol+U relaxation (19 atoms, 36 k-points, spin-polarised, 7 steps): 27 s on 16 vCPUs (AMD EPYC).", "Our DFT code, PBEsol+U single point (19 atoms, 180 k-points, spin-polarised): 36 s on 16 vCPUs (AMD EPYC).", "Our DFT code, PBEsol+U single point with band energies, 3 runs (19 atoms, 180 k-points, spin-polarised): from 22 s (bands at 31 k-points) to 30 s (bands at 95 k-points) on 16 vCPUs (AMD EPYC), summing to 77 s.", "Our DFT code, PBEsol+U DFPT permittivity and Born charges with their ground state (19 atoms, 120 k-points, 240-point k-mesh for the field's response in a reduced basis, spin-polarised): 9.7 min on 16 vCPUs (AMD EPYC).", "phonopy, phonon spectrum and thermal properties from given force constants (19 atoms): 28 s on 4 vCPUs (Intel Xeon).", "phonopy, phonon density of states from given force constants (19 atoms): 13 s on 4 vCPUs (Intel Xeon).", "phonopy, phonon dispersion from given force constants (19 atoms): 3 s on 4 vCPUs (Intel Xeon).", "Together these used 68 vCPU-hours."]}}